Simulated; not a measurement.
{"formula": "Co8Ir", "space_group": "I4/mmm", "property": "plasma frequency and Fermi velocity", "method": {"name": "r²SCAN", "program": "The DFT code and BoltzTraP2 26.3.1", "known_error": "In our tests on 28 metals, its plasma frequencies missed the measured ones by 13% in the median and were mostly too high, most of all in the magnets Fe and FeSn, at 1.7 and 2.6 times the measured."}, "notes": ["BoltzTraP2 interpolated the bands from 457 irreducible k-points. The sums over the Fermi surface are at 300 K, without spin–orbit coupling. The plasma frequency is Drude's, unscreened. All electrons are taken to have one mean free path λ, which isn't calculated. Correlations that make electrons heavier are left out.", "These are the figures of the magnetic order that is given, and can change much with that order.", "The remaining notes are on the crystal's structure and ground state.", "r²SCAN puts the magnetic metals Cr, Fe and Co too low in energy beside many of their compounds, so one that has been made can seem unstable, most of all where that element is among its competing phases.", "The magnetic orders were compared without spin–orbit coupling, which is strong on Ir, and can change which is lowest.", "r²SCAN can give a metal moments that are too large, or that the real one lacks, and can choose the wrong order."], "structure": {"cell": {"a": 7.567, "c": 3.575}, "sites": [["Co", "8h", 0.3299, 0.3299, 0], ["Co", "8i", 0.3372, 0, 0], ["Ir", "2a", 0, 0, 0]], "relaxed_in": "r²SCAN", "starting_structure": "a calculated one from the Alexandria database"}, "values": {"plasma_frequency_eV": 6.3, "rms_fermi_velocity_1e5_m_per_s": 4.89, "resistivity_times_mean_free_path_1e-16_ohm_m2": 7.23, "lowest_plasma_frequency_eV": 6.2, "highest_plasma_frequency_eV": 6.35, "resistivity_times_mean_free_path_along_best_axis_1e-16_ohm_m2": 6.58, "resistivity_times_mean_free_path_along_worst_axis_1e-16_ohm_m2": 7.61, "spin_polarisation_of_current_percent": 32}, "ground_state": {"method": "r²SCAN", "program": "dft", "energy_above_hull_meV_per_atom": 14, "magnetic_order": "ferromagnetic"}, "notes_on_the_results": {"notes": ["The plasma frequency is 6.35 eV in the ab plane and 6.20 along c, with a root mean square of 6.30.", "The resistivity times λ is 7.61 × 10⁻¹⁶ Ω m² in the ab plane and 6.58 along c, with a harmonic mean of 7.23.", "The mean plasma frequency is 5.12 eV for the majority spin and 3.67 eV for the minority spin, which add in squares. In these sums the two spins have 0.15 and 0.57 states per eV and atom, with root-mean-square velocities of 8.79 and 3.19 × 10⁵ m/s. With one relaxation time, the current's spin polarisation is 32%, in favour of the majority spin."]}, "run_times": {"this_property": ["r²SCAN single point with band energies, 6 runs (9 atoms, 1,029 k-points, spin-polarised): from 12 s (bands at 78 k-points) to 26 s (bands at 320 k-points) on 16 vCPUs (AMD EPYC), summing to 1.9 min.", "BoltzTraP2, band interpolation and Boltzmann transport, 3 runs (9 atoms): from 32 s (19 bands, 78 irreducible k-points) to 40 s (20 bands, 457 irreducible k-points) on 4 vCPUs (AMD EPYC), summing to 1.8 min.", "Together these used 38 vCPU-minutes."]}}